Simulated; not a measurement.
{"material": "ZrO2 with Ti on 12.5% of the cation sites, as a (111) film at 0% biaxial strain", "series": ["ZrO2 with n Ti on cation sites, in a cell of 32 formula units, as a (111) film at 0% strain: the number n changes", "Fluorite oxides with 4 Ti on cation sites, in a cell of 32 formula units, as a (111) film at 0% strain: the host changes", "ZrO2 with 4 X on cation sites, in a cell of 32 formula units, as a (111) film at 0% strain: the element X changes", "ZrO2 with 4 Ti on cation sites, in a cell of 32 formula units, as a (111) film: the strain changes"], "method": "Plane-wave PAW DFT in our DFT code, with static nuclei, in a neutral periodic cell of 32 formula units, Zr28Ti4O64. Structures were searched with the learned potential PET-MAD, which also proposed the steps, and relaxed on r²SCAN+rVV10's forces at the k-point (¼, ¼, ¼). Values in r²SCAN, PBEsol and LDA are each relaxed again in that functional, on its own lattice, and HSE06's are single points on the r²SCAN+rVV10 structures. Energies, gaps and charges are taken on four k-points that include Γ, after a search for lower electronic states, which also tries spin in the main method, and in the others if the gap is narrow. A gap is between the last filled and the first empty level there, a defect's included. The smooth cutoff is centred at 570 eV, or 510 eV in HSE06. The film is a bulk cell with no surfaces, whose plane is held at this strain from the same composition's stress-free polar phase (positive is tensile). It can stretch and shear out of that plane. The polar phase's long axis is a, its polar and spacer layers alternate along b, and its polar axis is c. Space groups are those of the pure oxides. The starting state was tested for a plateau by relaxing its atoms further, towards 0.001 eV/Å, and then its cell if they moved, and any fall of over 0.5 meV per formula unit was kept. The reversed states and any minimum on a route weren't tested so. The cations are in one fixed quasi-random arrangement. Coordinations are Hoppe's effective ones, with their weighted bond lengths. The dopants' and vacancies' sites aren't searched again in the reversed state, so it can differ in energy. Uniform reversal is a climbing elastic band on which the rows of anions along c are held in step, as is the ions' net shift along a and b. The atoms are otherwise free. A barrier is its top over the starting state. That top wasn't tested for a second unstable direction, so a lower way may lie beside it. The polarisation is half the charge that a reversal moves along c, by Berry phases. Those phases, and the images' and the reversed state's energies, are at (¼, ¼, ¼). The steepest slope is the field along c at which the band's own path would run downhill throughout. Nothing is relaxed in a field, so it only estimates the intrinsic coercive field. Real films switch by nuclei and moving walls, at lower fields. The free path holds no atoms, and its barrier depends on the cell's size. It was searched with PET-MAD, on which its way between the saddles rests. The other methods have only the saddle that is highest in the main one.", "known_errors": ["The checks against measurements give mean differences, for r²SCAN+rVV10 unless another method is named. Our marks were set beforehand. A value's is in brackets, and changes between compositions or stresses have to be within 50% of their size, with 80% going the right way.", "The polarisation by the tetragonal route, against spontaneous ones inferred from Y-doped HfO2 films: 12% off on 3 values (mark 20%). This met our marks.", "That polarisation, against √3 times the remanent one of (111) HfO2 films with Ce, Y or Zr: 2.1 times as large on 5 values (mark 20%); the changes are 46% off; 2 of 2 go the right way. This missed our marks. A remanent value counts only the part of a film that is polar and switches.", "The steepest slope of a uniform reversal's energy against its polarisation, on the route where it's least, against the coercive fields along c of (111) HfO2 films with Ce, Y or Zr: 7.7 times as large on 5 values (mark 50%). This missed our marks. Films switch by nuclei and moving walls.", "Barriers have no measured values. Other dopants weren't checked, nor the effects of vacancies or strain.", "VASP's r²SCAN+rVV10 differs by 4% on 22 barriers (of 74 meV per formula unit on average).", "In undoped crystals, on 24 barriers (of 106 meV per formula unit on average), the differences from the RPA are 5% for r²SCAN+rVV10, 7% for r²SCAN, 5% for PBEsol, 9% for LDA and 12% for HSE06.", "The free path is searched twice, the second time harder, and the lower sound one is kept. ", "Our DFT code warns that the Berry phases' mesh is coarse, but 2×2×4 k-points changed 15 polarisations by 0.3% at most.", "Another quasi-random arrangement of the dopants changed 48 uniform barriers by 11% on average, and 37 meV per formula unit at most."], "doubts": ["Some of these results are doubtful; see the notes after them."], "starting_state": {"r²SCAN+rVV10": {"a_b_c_A": [5.267, 5.008, 5.054], "angles_deg": [90.1, 89.9, 90.0], "volume_per_cation_site_A3": 33.33, "by_element": {"Ti": {"coordination": 5.8, "bond_A": 2.003, "bader_charge_e": 2.36}, "Zr": {"coordination": 6.7, "bond_A": 2.139, "bader_charge_e": 2.69}, "O": {"coordination": 3.3, "bond_A": 2.117, "bader_charge_e": -1.32}}, "mean_anion_shifts_from_fluorite_A": {"tetragonal_along_a": 0.374, "polar_along_c": 0.268, "antipolar_along_c": 0.274}, "mean_stress_in_the_plane_GPa": -0.4}, "gap_eV": {"r²SCAN+rVV10": 3.35, "HSE06": 4.61}}, "uniform_reversal": {"by the tetragonal structure": {"motion": "The threefold oxygens go back through their fluorite sites, and the same layers end polar.", "barrier_meV_per_formula_unit": {"r²SCAN+rVV10": 36.5, "r²SCAN": 32.7, "PBEsol": 37.4, "LDA": 40.5, "HSE06": 32.7}, "polarisation_uC_per_cm2": {"r²SCAN+rVV10": 51.8, "r²SCAN": 46.4, "PBEsol": 53.5, "LDA": 57.6}, "steepest_slope_as_a_field_there_and_back_MV_per_cm": {"r²SCAN+rVV10": [9.3, 9.8], "r²SCAN": [11.3, 7.8], "PBEsol": [8.2, 10.5], "LDA": [8.5, 11.2]}, "reversed_state's_energy_meV_per_formula_unit": {"r²SCAN+rVV10": 4.0, "r²SCAN": 6.1, "PBEsol": 3.2, "LDA": 2.5}, "r²SCAN+rVV10": {"tetragonal_minimum": "yes", "polarisation_normal_to_the_film_uC_per_cm2": 30.2, "anions'_mean_travel_against_the_cations_A": 0.547, "effective_charge_of_an_anion_over_that_travel_e": -1.97, "images": {"charge_switched_uC_per_cm2": [0.0, 8.1, 17.0, 28.3, 35.2, 44.0, 54.3, 61.0, 68.8, 76.6, 86.8, 95.4, 103.6], "energy_meV_per_formula_unit": [0.0, 4.8, 14.6, 20.8, 18.7, 12.3, 7.8, 16.1, 30.5, 36.8, 29.1, 12.3, 4.0], "largest_force_left_eV_per_A": 0.04}}, "top": {"r²SCAN+rVV10": {"a_b_c_A": [5.268, 5.056, 5.061], "angles_deg": [89.5, 89.9, 89.5], "volume_per_cation_site_A3": 33.7, "by_element": {"Ti": {"coordination": 4.6, "bond_A": 1.935, "bader_charge_e": 2.34}, "Zr": {"coordination": 6.2, "bond_A": 2.128, "bader_charge_e": 2.69}, "O": {"coordination": 3.0, "bond_A": 2.099, "bader_charge_e": -1.32}}, "mean_anion_shifts_from_fluorite_A": {"tetragonal_along_a": 0.352, "polar_along_c": -0.136, "antipolar_along_c": -0.121}, "mean_stress_in_the_plane_GPa": 0.5}, "gap_eV": {"r²SCAN+rVV10": 3.43, "HSE06": 4.68}}}, "with the layers changing roles": {"motion": "The spacer layers turn polar as the polar ones turn into spacers. Halfway is the Pbcn structure, or the tetragonal one where the antipolar shift vanishes.", "barrier_meV_per_formula_unit": {"r²SCAN+rVV10": 31.4, "r²SCAN": 23.6, "PBEsol": 34.7, "LDA": 38.7, "HSE06": 26.1}, "polarisation_uC_per_cm2": {"r²SCAN+rVV10": 50.1, "r²SCAN": 42.8, "PBEsol": 52.3, "LDA": 57.4}, "steepest_slope_as_a_field_there_and_back_MV_per_cm": {"r²SCAN+rVV10": [7.7, 7.6], "r²SCAN": [6.1, 6.5], "PBEsol": [8.2, 7.9], "LDA": [10.0, 9.1]}, "reversed_state's_energy_meV_per_formula_unit": {"r²SCAN+rVV10": -0.6, "r²SCAN": -2.9, "PBEsol": -0.3, "LDA": 0.6}, "antipolar_shift_near_halfway_A": {"r²SCAN+rVV10": 0.09, "r²SCAN": 0.08, "PBEsol": 0.05, "LDA": 0.04}, "r²SCAN+rVV10": {"polarisation_normal_to_the_film_uC_per_cm2": 29.2, "anions'_mean_travel_against_the_cations_A": 0.53, "effective_charge_of_an_anion_over_that_travel_e": -1.96, "images": {"charge_switched_uC_per_cm2": [0.0, 8.7, 18.5, 31.9, 42.1, 67.6, 70.4, 73.2, 78.8, 83.6, 87.7, 92.4, 100.1], "energy_meV_per_formula_unit": [0.0, 6.4, 21.5, 31.4, 29.4, 27.6, 27.4, 26.8, 22.5, 15.9, 9.4, 3.3, -0.6], "largest_force_left_eV_per_A": 0.08}}, "top": {"r²SCAN+rVV10": {"a_b_c_A": [5.269, 5.036, 5.051], "angles_deg": [89.8, 89.9, 89.7], "volume_per_cation_site_A3": 33.51, "by_element": {"Ti": {"coordination": 5.0, "bond_A": 1.95, "bader_charge_e": 2.35}, "Zr": {"coordination": 6.1, "bond_A": 2.123, "bader_charge_e": 2.69}, "O": {"coordination": 3.0, "bond_A": 2.095, "bader_charge_e": -1.32}}, "mean_anion_shifts_from_fluorite_A": {"tetragonal_along_a": 0.344, "polar_along_c": 0.095, "antipolar_along_c": 0.115}}, "gap_eV": {"r²SCAN+rVV10": 3.56, "HSE06": 4.83}}}, "across the cation planes": {"motion": "The threefold oxygens go on through a plane of cations, by the Pbcm structure. That moves charge the opposite way to the other two routes.", "barrier_meV_per_formula_unit": {"r²SCAN+rVV10": 105.7, "r²SCAN": 121.8, "PBEsol": 107.1, "LDA": 102.9, "HSE06": 137.7}, "polarisation_uC_per_cm2": {"r²SCAN+rVV10": 70.9, "r²SCAN": 76.7, "PBEsol": 69.6, "LDA": 67.2}, "steepest_slope_as_a_field_there_and_back_MV_per_cm": {"r²SCAN+rVV10": [11.7, 12.0], "r²SCAN": [12.2, 12.4], "PBEsol": [12.3, 12.7], "LDA": [13.0, 13.4]}, "reversed_state's_energy_meV_per_formula_unit": {"r²SCAN+rVV10": 0.1, "r²SCAN": 0.4, "PBEsol": 0.0, "LDA": 0.0}, "r²SCAN+rVV10": {"polarisation_normal_to_the_film_uC_per_cm2": 41.3, "anions'_mean_travel_against_the_cations_A": 0.728, "effective_charge_of_an_anion_over_that_travel_e": -2.02, "images": {"charge_switched_uC_per_cm2": [0.0, 9.7, 20.6, 33.7, 50.9, 71.0, 91.2, 108.0, 120.9, 131.9, 141.7], "energy_meV_per_formula_unit": [0.0, 7.2, 28.7, 59.8, 90.2, 105.5, 91.0, 60.6, 28.8, 7.1, 0.1], "largest_force_left_eV_per_A": 0.04}}, "top": {"r²SCAN+rVV10": {"a_b_c_A": [5.268, 4.964, 5.01], "angles_deg": [91.1, 90.4, 90.5], "volume_per_cation_site_A3": 32.75, "by_element": {"Ti": {"coordination": 5.5, "bond_A": 1.978, "bader_charge_e": 2.34}, "Zr": {"coordination": 6.3, "bond_A": 2.134, "bader_charge_e": 2.68}, "O": {"coordination": 3.0, "bond_A": 2.097, "bader_charge_e": -1.32}}, "mean_anion_shifts_from_fluorite_A": {"tetragonal_along_a": 0.361, "polar_along_c": 0.626, "antipolar_along_c": 0.627}, "mean_stress_in_the_plane_GPa": 2.3}, "gap_eV": {"r²SCAN+rVV10": 3.4, "HSE06": 4.63}}}}, "easiest_uniform_route": {"r²SCAN+rVV10": "with the layers changing roles", "r²SCAN": "with the layers changing roles", "PBEsol": "with the layers changing roles", "LDA": "with the layers changing roles or by the tetragonal structure (within 2 meV)", "HSE06": "with the layers changing roles"}, "lowest_free_path_found": {"search": "PET-MAD relaxed 14 paths, towards 3 reversed states. The one that was kept, by its r²SCAN+rVV10 top, began as the route with the layers changing roles, taken as a moving front. It has 2 high summits in PET-MAD, of which r²SCAN+rVV10 refined 1.", "barrier_meV_per_formula_unit": {"r²SCAN+rVV10": 17.7, "r²SCAN": 12.6, "PBEsol": 20.4, "LDA": 26.4, "HSE06": 7.7}, "r²SCAN+rVV10": {"barrier_eV_per_cell": 0.57, "barrier_over_the_lowest_uniform_one": 0.56, "rows_of_oxygen_at_the_top": {"under a fifth of the way": 5, "on their way": 11, "over four fifths of the way": 0}}, "top": {"r²SCAN+rVV10": {"a_b_c_A": [5.288, 5.027, 5.064], "angles_deg": [89.8, 89.6, 89.6], "volume_per_cation_site_A3": 33.65, "by_element": {"Ti": {"coordination": 5.1, "bond_A": 1.938, "bader_charge_e": 2.35}, "Zr": {"coordination": 6.2, "bond_A": 2.125, "bader_charge_e": 2.69}, "O": {"coordination": 3.0, "bond_A": 2.096, "bader_charge_e": -1.32}}, "mean_anion_shifts_from_fluorite_A": {"tetragonal_along_a": 0.362, "polar_along_c": 0.11, "antipolar_along_c": 0.158}, "mean_stress_in_the_plane_GPa": -1.4}, "gap_eV": {"r²SCAN+rVV10": 3.7, "HSE06": 4.97}}}, "changes": {"from": "ZrO2 with Ti on 12.5% of the cation sites, stress-free", "the barrier to uniform reversal by the tetragonal structure, in meV per formula unit": {"r²SCAN+rVV10": -1.0, "r²SCAN": -1.1, "PBEsol": -1.0, "LDA": -0.9, "methods_agree_on_the_sign": "too close to tell"}, "the barrier to uniform reversal with the layers changing roles, in meV per formula unit": "Not compared, as the two cases' bands pass by different structures halfway.", "the barrier to uniform reversal across the cation planes, in meV per formula unit": {"r²SCAN+rVV10": 4.1, "r²SCAN": 5.5, "PBEsol": 3.1, "LDA": 3.4, "HSE06": 4.4, "methods_agree_on_the_sign": "yes"}, "the barrier on the lowest free path found, in meV per formula unit": {"r²SCAN": 0.9, "HSE06": 0.7, "methods_agree_on_the_sign": "too close to tell", "note": "In the other case HSE06's point may lie under its own top."}, "the polarisation that reverses by the tetragonal structure, in μC/cm²": {"r²SCAN+rVV10": -0.3, "r²SCAN": -0.5, "PBEsol": -0.3, "LDA": 0.0, "methods_agree_on_the_sign": "too close to tell"}, "the polarisation that reverses across the cation planes, in μC/cm²": {"r²SCAN+rVV10": 0.4, "r²SCAN": 0.0, "PBEsol": 0.3, "LDA": 0.0, "methods_agree_on_the_sign": "too close to tell"}}, "r²SCAN+rVV10_structure_at_the_top_with_the_layers_changing_roles": {"cell_A": [[10.539, 0.037, -0.008], [0.019, 10.071, -0.008], [0.019, 0.037, 10.103]], "fractional_positions": {"Ti": "0.0170 0.9969 0.0110; 0.2346 0.5075 0.2643; 0.5218 0.4984 0.5208; 0.4781 0.7492 0.7538", "Zr": "0.0087 0.0046 0.5082; 0.9907 0.2372 0.2509; 0.9918 0.2466 0.7647; 0.0095 0.5016 0.0117; 0.0068 0.5013 0.5090; 0.9898 0.7465 0.2581; 0.9949 0.7525 0.7651; 0.2469 0.0077 0.2634; 0.2426 0.9998 0.7625; 0.2591 0.2581 0.0241; 0.2552 0.2498 0.5116; 0.2420 0.4988 0.7615; 0.2602 0.7478 0.0120; 0.2553 0.7406 0.5030; 0.5005 0.0062 0.0141; 0.5085 0.9990 0.5108; 0.5008 0.2598 0.2719; 0.4840 0.2455 0.7592; 0.5057 0.5158 0.0024; 0.4958 0.7448 0.2642; 0.7420 0.9993 0.2582; 0.7447 0.0068 0.7652; 0.7473 0.2524 0.0079; 0.7609 0.2423 0.5106; 0.7431 0.5008 0.2582; 0.7504 0.5052 0.7615; 0.7502 0.7545 0.0101; 0.7578 0.7434 0.5144", "O": "0.1495 0.1311 0.1367; 0.1064 0.1374 0.3870; 0.1475 0.1331 0.6388; 0.0896 0.1186 0.8901; 0.0910 0.3830 0.1556; 0.1746 0.4002 0.4044; 0.0880 0.3856 0.6536; 0.1553 0.3788 0.9022; 0.1532 0.6274 0.1390; 0.0986 0.6338 0.3852; 0.1523 0.6294 0.6347; 0.1029 0.6291 0.8865; 0.0863 0.8875 0.1492; 0.1617 0.8897 0.4038; 0.0864 0.8901 0.6564; 0.1600 0.8832 0.9057; 0.4019 0.1401 0.1384; 0.3571 0.1247 0.3876; 0.3949 0.1069 0.6396; 0.3432 0.1226 0.8914; 0.3350 0.3874 0.1671; 0.4270 0.3712 0.4261; 0.3322 0.3531 0.6627; 0.4073 0.3699 0.9056; 0.4052 0.6398 0.1237; 0.3400 0.6197 0.3648; 0.4112 0.6102 0.6272; 0.3506 0.6219 0.8799; 0.3422 0.8829 0.1432; 0.4072 0.8632 0.4054; 0.3319 0.8465 0.6612; 0.4158 0.8645 0.8935; 0.6498 0.1331 0.1379; 0.6056 0.1267 0.3865; 0.6446 0.1238 0.6345; 0.5937 0.1436 0.8904; 0.5871 0.3926 0.1525; 0.6661 0.3796 0.4023; 0.5864 0.3839 0.6541; 0.6597 0.4042 0.9093; 0.6486 0.6345 0.1376; 0.5943 0.6196 0.3908; 0.6564 0.6162 0.6283; 0.5941 0.6540 0.8780; 0.5864 0.8891 0.1567; 0.6580 0.8796 0.4049; 0.5788 0.8690 0.6607; 0.6664 0.9083 0.9186; 0.9040 0.0994 0.1264; 0.8556 0.1137 0.3833; 0.8982 0.1171 0.6361; 0.8409 0.1389 0.8765; 0.8375 0.3513 0.1603; 0.9204 0.3543 0.4072; 0.8385 0.3622 0.6547; 0.9056 0.3758 0.9029; 0.8980 0.6098 0.1372; 0.8499 0.6146 0.3866; 0.9046 0.6209 0.6374; 0.8505 0.6348 0.8835; 0.8320 0.8490 0.1653; 0.9130 0.8601 0.4088; 0.8338 0.8607 0.6618; 0.9158 0.8826 0.9121"}}, "notes_on_the_results": {"doubts": ["On the free path HSE06 has only a point at the r²SCAN+rVV10 top, and is much lower there. Its own top may lie elsewhere on that path and be higher."]}, "run_times": ["tighter r²SCAN+rVV10 relaxations of the phases in our DFT code, 6 runs (96 atoms): 39 to 64 s each on 8 vCPUs (AMD EPYC, AMD EPYC 9755).", "one route's r²SCAN+rVV10 relaxations and elastic bands in our DFT code, with starts and steps from PET-MAD, 3 runs (96 atoms): 621 to 1,594 s each on 8 vCPUs (AMD EPYC 9755).", "a search for paths with PET-MAD, and its r²SCAN+rVV10 saddles in our DFT code, 2 runs (96 atoms): 762 to 1,604 s each on 16 vCPUs (AMD EPYC 9755, Intel Xeon 6975P-C).", "r²SCAN+rVV10 single points in our DFT code, with a search for lower electronic states and Bader charges (96 atoms): 1,897 s on 8 vCPUs (AMD EPYC 9755).", "the phases, bands and saddle relaxed again in r²SCAN, in our DFT code, with steps from PET-MAD (96 atoms): 1,893 s on 8 vCPUs (AMD EPYC 9755).", "tighter r²SCAN relaxations of the phases in our DFT code (96 atoms): 208 s on 8 vCPUs (AMD EPYC 9755).", "r²SCAN single points in our DFT code, with a search for lower electronic states (96 atoms): 655 s on 8 vCPUs (AMD EPYC 9755).", "the phases, bands and saddle relaxed again in PBEsol, in our DFT code, with steps from PET-MAD (96 atoms): 1,153 s on 8 vCPUs (AMD EPYC 9755).", "tighter PBEsol relaxations of the phases in our DFT code (96 atoms): 210 s on 8 vCPUs (AMD EPYC 9755).", "PBEsol single points in our DFT code, with a search for lower electronic states (96 atoms): 207 s on 8 vCPUs (AMD EPYC 9755).", "the phases, bands and saddle relaxed again in LDA, in our DFT code, with steps from PET-MAD (96 atoms): 1,450 s on 8 vCPUs (AMD EPYC 9755).", "tighter LDA relaxations of the phases in our DFT code (96 atoms): 161 s on 8 vCPUs (AMD EPYC 9755).", "LDA single points in our DFT code, with a search for lower electronic states (96 atoms): 146 s on 8 vCPUs (AMD EPYC 9755).", "HSE06 single points in our DFT code, with a search for lower electronic states (96 atoms): 59 s on one H100.", "r²SCAN+rVV10 single points in our DFT code, with a search for lower electronic states and Berry phases (96 atoms): 2,155 s on 8 vCPUs (AMD EPYC 9755).", "r²SCAN single points in our DFT code, with a search for lower electronic states and Berry phases (96 atoms): 1,622 s on 8 vCPUs (AMD EPYC 9755).", "PBEsol single points in our DFT code, with a search for lower electronic states and Berry phases (96 atoms): 679 s on 8 vCPUs (AMD EPYC 9755).", "LDA single points in our DFT code, with a search for lower electronic states and Berry phases (96 atoms): 399 s on 8 vCPUs (AMD EPYC 9755)."]}